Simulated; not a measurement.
{"formula": "Sb2Te2Se", "space_group": "R-3m", "property": "point defect", "of": {"defect": "interstitial H"}, "method": {"name": "r²SCAN+rVV10 supercell at one k-point, searched from several starting structures in PBEsol, corrected for its size, and set against HSE06's band edges", "program": "VASP 6.6.1, with our DFT code for the band edges and the permittivity, and pydefect 0.10.1 for the correction", "known_error": "Hydrogen's levels were 0.07 eV from measured ones on average in eight semiconductors; formation energies were 0.5 eV off for Schottky and Frenkel pairs, nearly all in halides, and a like calculation of neutral oxygen vacancies was 0.8 eV off."}, "notes": ["Charges from +1 to −1 were calculated, in a supercell of 50 atoms whose images lie 11.1 Å apart. There, at one mean-value k-point, away from Γ, VASP relaxed twelve defect structures with PBEsol, and then, with r²SCAN+rVV10, the best at each charge that the defect held. A relaxation stops, often at its first step in the second functional, once it is predicted to gain under 4 meV more in the first or 8 meV in the second, and that gain is counted. One that runs out of steps may have up to 50 meV left. The size correction (after Kumagai and Oba) uses a static permittivity of 20 to 151 by axis, from our DFT code's perturbation theory with r²SCAN. That functional gives this crystal a direct gap of only 0.21 eV, so the permittivity is a rough one, from a coarse k-mesh that avoids the points of high symmetry.", "H₂ is taken as no richer than at 1000 K and 1 bar, and all else is at 0 K.", "Only its likeliest places were calculated, so a lower one may have been missed. Only the nearest neighbours are listed, so longer bonds may be left out.", "The remaining notes are on the crystal's structure and ground state.", "The ground state's two gaps alone don't show whether spin–orbit coupling has inverted the bands.", "Without spin–orbit coupling, a narrow gap in r²SCAN+rVV10 of a compound of Sb, Te, Hg or Tl can be too wide as well as too narrow.", "With spin–orbit coupling a gap in r²SCAN+rVV10 is usually too narrow, unless the bands are inverted, so it needn't be nearer the real one than the gap without."], "caution": "The crystal's structure or ground state is in some doubt; see the notes after the results.", "structure": {"cell": {"a": 4.199, "c": 30.499}, "sites": [["Sb", "6c", 0, 0, 0.3919], ["Te", "6c", 0, 0, 0.218], ["Se", "3a", 0, 0, 0]], "relaxed_in": "r²SCAN+rVV10", "starting_structure": "a measured one from the Crystallography Open Database"}, "values": {"host_band_gap_eV": 0.35, "stable_charges": [1, 0], "transition_levels": [{"charges": "+1/0", "above_valence_band_eV": 0.34, "below_conduction_band_eV": 0.0, "kind": "shallow donor"}], "formation_energy_with_fermi_level_at_valence_band_top_eV": {"+1": 1.56, "0": 1.91, "-1": 2.33}, "formation_energy_with_fermi_level_in_mid_gap_eV": 1.74, "growth_for_these_energies": {"favours_the_defect": "most", "chemical_potentials_from_elements_at_0_K_eV": {"H": -0.71}, "in_equilibrium_with": ["H₂ gas at 1000 K and 1 bar"]}}, "ground_state": {"method": "r²SCAN+rVV10", "program": "our DFT code", "energy_above_hull_meV_per_atom": 0, "magnetic_order": "none"}, "notes_on_the_results": {"notes": ["Aligned by the mean electrostatic potential, HSE06's valence-band top lies 0.12 eV below r²SCAN+rVV10's, and its conduction-band bottom 0.06 eV above r²SCAN+rVV10's, whose gap is 0.16 eV with the supercell's settings. These values leave out spin–orbit coupling, which narrows the ground state's gap by 0.11 eV. Unless it is said below, a deep level stays put while those edges move, so its depth changes by that edge's shift.", "The level (+1/0) is shallow: no deeper state of its electron was found by a search that began in PBEsol, and a hydrogen-like model with a calculated band mass of 0.14 free-electron masses binds it by under 0.01 eV. No negative state was found to be stable in the gap (though the crossing (+1/−1) lies only 0.04 eV inside the conduction band).", "At a charge of +1, it has 1 Se at 1.56 Å.", "At a charge of −1 it or the atoms near it can rearrange, but the best such structure that was found misses being stable by 0.07 eV where it comes nearest: it has 2 Sb at 1.97 Å.", "The remaining notes are on the crystal's structure and ground state.", "Learned potentials relaxed some other structures of this formula and put them higher, and DFT didn't calculate them, so one may still be lower."]}, "run_times": {"this_property": ["Our DFT code, r²SCAN single point, 2 runs (5 atoms): 6 s (100 k-points) and 8 s (338 k-points) on 4 vCPUs (AMD EPYC).", "Our DFT code, r²SCAN single point with band energies, 4 runs (5 atoms): from 3 s (121 k-points, bands at 4 k-points) to 10 s (169 k-points, bands at 88 k-points) on 4 vCPUs (AMD EPYC), summing to 22 s.", "Our DFT code, HSE06 single point with band energies, 4 runs (5 atoms, 100 k-points): from 37 s (bands at 3 k-points) to 56 s (bands at 4 k-points) on 16 vCPUs (AMD EPYC), summing to 3.1 min.", "Our DFT code, r²SCAN DFPT permittivity and Born charges with their ground state (5 atoms, 64 k-points): 3.5 min on 4 vCPUs (AMD EPYC).", "Our DFT code, r²SCAN DFPT Γ-point phonons with their ground state (5 atoms, 64 k-points): 4.2 min on 4 vCPUs (AMD EPYC).", "pydefect, finite-size charge corrections, 12 runs: 2 to 3 s each on 4 vCPUs (AMD EPYC), summing to 28 s.", "Its runs, timed or not, include those on the perfect crystal, and any on an element, but not those behind its hull of competing phases."]}}